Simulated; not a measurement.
{"formula": "KMgInAs2", "space_group": "C2/m", "property": "orbital make-up of the electronic states", "method": {"name": "r²SCAN+rVV10, with Löwdin's projections of the states", "program": "our DFT code", "known_error": "In our tests on 61 crystals, our DFT code and VASP agreed within 0.05 eV on a centre and 1 point on a share nine times in ten, but another choice of orbitals often changes a share by 10 to 60% of itself, and typically moves a centre by 0.1 eV, or by 0.3 for an early metal's d and 0.7 for a metal's p."}, "notes": ["Our DFT code projects the states on free atoms' orbitals, made orthogonal by Löwdin's method, and our own script averages over energy, so counts and shares are approximate.", "A shell's centre is the mean energy of the middle 80% of its filled states, over all its element's atoms, and its marks are the means around their 10% and 90% points. Its count includes its share of the bonds, so a formally empty shell has one too.", "Energies are from the valence-band top, and states are counted down to −17 eV. A shell may have gaps between its marks, so its centre is a mean and needn't be a level. Weight in a distant band can pull a mark far out, and the centre too.", "The shares of the highest filled and the lowest empty state are means over any states that are degenerate with them. Those within 0.3 eV can differ, since a flatter band nearby can outweigh that state.", "The rest of the states lies in shells that aren't named, such as most elements' outer s, or in no orbital, as between the atoms. Most metals' empty p shells aren't projected on, so their neighbours' counts and shares take in part of that weight.", "These states are calculated without spin–orbit coupling, which would split In 5p."], "caution": "The crystal's structure or ground state is in some doubt; see the notes after the results.", "values": {"filled_shells": {"K 3p": {"electrons_per_atom": 6.0, "centre_eV": -14.25, "lower_mark_eV": -14.3, "upper_mark_eV": -14.2}, "In 5s": {"electrons_per_atom": 1.1, "centre_eV": -5.74, "lower_mark_eV": -10.6, "upper_mark_eV": -3.3}, "In 5p": {"electrons_per_atom": 1.8, "centre_eV": null, "lower_mark_eV": null, "upper_mark_eV": -1.1}, "As 4s": {"electrons_per_atom": 1.7, "centre_eV": -9.94, "lower_mark_eV": -11.0, "upper_mark_eV": -6.1}, "As 4p": {"electrons_per_atom": 4.3, "centre_eV": -1.72, "lower_mark_eV": -4.3, "upper_mark_eV": -0.4}}, "shares_within_0.3_eV_of_the_valence_band_top_percent": {"As 4p": 94, "In 5p": 2, "the rest": 3}, "shares_within_0.3_eV_of_the_conduction_band_bottom_percent": {"As 4p": 25, "In 5s": 20, "As 4s": 19, "In 5p": 8, "the rest": 28}, "shares_of_the_highest_filled_state_percent": {"As 4p": 95, "In 5p": 2, "the rest": 2}, "shares_of_the_lowest_empty_state_percent": {"As 4s": 23, "In 5s": 19, "As 4p": 19, "In 5p": 6, "the rest": 33}}, "structure": {"cell": {"a": 13.924, "b": 4.378, "c": 9.708, "beta": 98.33}, "sites": [["K", "4i", 0.1514, 0, 0.1618], ["Mg", "4i", 0.1816, 0, 0.5705], ["In", "4i", 0.4471, 0, 0.3085], ["As", "4i", 0.1271, 0, 0.8209], ["As", "4i", 0.3712, 0, 0.5683]], "relaxed_in": "r²SCAN+rVV10", "starting_structure": "a calculated one from the Alexandria database"}, "ground_state": {"method": "r²SCAN+rVV10", "program": "our DFT code", "energy_above_hull_meV_per_atom": 72, "magnetic_order": "none"}, "notes_on_the_results": {"notes": ["Part of In 5p lies far down, among the s bands, which pull its lower mark down to −10.2 eV, and can pull its centre too, which comes out at −4.10 eV, so neither is given as a value.", "The highest energy at which K 3p holds most of the states is −14.19 eV, and the next band begins 2.80 eV above that.", "The remaining notes are on the crystal's structure and ground state.", "The crystal lies 72 meV per atom above another structure of this formula, one from our own calculations in space group P2/m.", "At its size, the gap in r²SCAN+rVV10 is typically 20 to 40% too narrow, by our tests, and can be under half the real one."]}, "run_times": {"this_property": ["Our DFT code, r²SCAN+rVV10 single point with density of states (10 atoms, 147 k-points, 1,014-point k-mesh for the density of states): 61 s on 16 vCPUs (Intel Xeon)."]}}